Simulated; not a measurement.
{"formula": "Pt9InGa2", "space_group": "P4/mmm", "property": "orbital make-up of the electronic states", "method": {"name": "r²SCAN, with Löwdin's projections of the states", "program": "our DFT code", "known_error": "In our tests on 61 crystals, our DFT code and VASP agreed within 0.05 eV on a centre and 1 point on a share nine times in ten, but another choice of orbitals often changes a share by 10 to 60% of itself, and typically moves a centre by 0.1 eV, or by 0.3 for an early metal's d and 0.7 for a metal's p."}, "notes": ["Our DFT code projects the states on free atoms' orbitals, made orthogonal by Löwdin's method, and our own script averages over energy, so counts and shares are approximate.", "A shell's centre is the mean energy of the middle 80% of its filled states, over all its element's atoms, and its marks are the means around their 10% and 90% points. Its count includes its share of the bonds, so a formally empty shell has one too.", "Energies are from the Fermi level, and states are counted down to −12 eV, or −17 for In 5s, In 5p, Ga 4s and Ga 4p. A shell may have gaps between its marks, so its centre is a mean and needn't be a level. Weight in a distant band can pull a mark far out, and the centre too.", "Densities of states are of both spins, and are converged to about 5%, except beside narrow peaks and in dips. Those at the Fermi level are averaged over about 0.1 eV, so beside a steep edge they take in its tail.", "The rest of the states lies in shells that aren't named, such as most elements' outer s, or in no orbital, as between the atoms. Most metals' empty p shells aren't projected on, so their neighbours' counts and shares take in part of that weight.", "These states are calculated without spin–orbit coupling, which would split In 5p and Pt 5d."], "values": {"filled_shells": {"Pt 5d": {"electrons_per_atom": 8.9, "centre_eV": -3.33, "lower_mark_eV": -5.8, "upper_mark_eV": -1.0}, "In 5s": {"electrons_per_atom": 1.2, "centre_eV": -6.34, "lower_mark_eV": -9.1, "upper_mark_eV": -0.5}, "In 5p": {"electrons_per_atom": 2.1, "centre_eV": -4.74, "lower_mark_eV": -7.8, "upper_mark_eV": -1.6}, "Ga 4s": {"electrons_per_atom": 1.3, "centre_eV": -6.69, "lower_mark_eV": -9.7, "upper_mark_eV": -0.6}, "Ga 4p": {"electrons_per_atom": 2.1, "centre_eV": -4.94, "lower_mark_eV": -7.8, "upper_mark_eV": -1.7}}, "states_at_the_fermi_level_per_eV_per_atom": 0.7, "mean_states_per_eV_per_atom_in_ranges_from_the_fermi_level": {"−1.5 to 0 eV": 0.89, "−0.3 to 0 eV": 0.71, "0 to 0.3 eV": 0.58, "0 to 1.5 eV": 0.25}, "shares_at_the_fermi_level_percent": {"Pt 5d": 84, "Ga 4p": 3, "Ga 4s": 3, "In 5s": 3, "In 5p": 1, "the rest": 5}, "states_at_the_fermi_level_per_eV_per_atom_of_its_element": {"Pt 5d": 0.78, "In 5s": 0.22, "In 5p": 0.12, "Ga 4s": 0.12, "Ga 4p": 0.14}}, "structure": {"cell": {"a": 3.947, "c": 11.822}, "sites": [["Pt", "1a", 0, 0, 0], ["Pt", "2e", 0, 0.5, 0.5], ["Pt", "2g", 0, 0, 0.3375], ["Pt", "4i", 0, 0.5, 0.175], ["In", "1c", 0.5, 0.5, 0], ["Ga", "2h", 0.5, 0.5, 0.3355]], "relaxed_in": "r²SCAN", "starting_structure": "a calculated one from the Alexandria database"}, "ground_state": {"method": "r²SCAN", "program": "our DFT code", "energy_above_hull_meV_per_atom": 17, "magnetic_order": "none"}, "notes_on_the_results": {"notes": ["Within 1.5 eV of the Fermi level the density of states, per eV and atom and averaged over about 0.1 eV, is highest (1.56) at the lower end of that range. Within 1.5 eV of the Fermi level it is lowest (0.063) at +0.80 eV."]}, "run_times": {"this_property": ["Our DFT code, r²SCAN single point with density of states (12 atoms, 243 k-points, 1,734-point k-mesh for the density of states): 36 s on 16 vCPUs (Intel Xeon)."]}}